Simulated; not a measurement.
{"formula": "Ca3SiO5", "space_group": "R3m", "property": "surface energy and band edges", "of": {"face": "(0 0 0 1)", "terminations": ["half a plane of O, with O at 0.51 Å, Si at 1.65 Å and 3 Ca at 1.80 Å beneath it as cut", "half a plane of O, with 3 O at 0.60 Å beneath it as cut"]}, "method": {"name": "r²SCAN on a slab", "program": "dft"}, "notes": ["The cut leaves half of one plane on each side, and a face that ends in a whole plane can have very different values.", "The cut breaks 17.1 Ca–O (2.38 to 2.46 Å) and 1.1 Si–O (1.65 Å) bonds per nm², for the two new faces together.", "The slab's two sides differ, so its energy and stress are their means, and any pair of numbers is in the order of the terminations.", "The slab is bare and stoichiometric. A learned potential (PET-OMat) chose its cut.", "The remaining notes are on the crystal's structure and ground state.", "The gap in r²SCAN is typically 20 to 30% too narrow, by our tests."], "caution": "Some of these results are doubtful; see the notes after them.", "structure": {"cell": {"a": 7.119, "c": 25.142}, "sites": [["Ca", "9b", 0.1504, 0.8496, 0], ["Ca", "9b", 0.1663, 0.8337, 0.7769], ["Ca", "9b", 0.1829, 0.8171, 0.5547], ["Si", "3a", 0, 0, 0.2239], ["Si", "3a", 0, 0, 0.4379], ["Si", "3a", 0, 0, 0.6587], ["O", "3a", 0, 0, 0.059], ["O", "3a", 0, 0, 0.1595], ["O", "3a", 0, 0, 0.3721], ["O", "3a", 0, 0, 0.5928], ["O", "3a", 0, 0, 0.8294], ["O", "3a", 0, 0, 0.945], ["O", "9b", 0.1239, 0.8761, 0.6816], ["O", "9b", 0.125, 0.875, 0.4599], ["O", "9b", 0.208, 0.792, 0.9109]], "relaxed_in": "r²SCAN", "starting_structure": "a calculated one from the Materials Project", "slab": {"atoms": 162, "thickness_A": 25.1, "surface_cell": {"a": 7.12, "b": 12.33, "gamma": 90.0}}}, "values": {"mean_surface_energy_J_per_m2": null, "ionisation_energy_eV": null, "electron_affinity_eV": null}, "ground_state": {"method": "r²SCAN", "program": "dft", "energy_above_hull_meV_per_atom": 52, "magnetic_order": "none"}, "notes_on_the_results": {"notes": ["As cut, the slab has an electric field inside, from a polar cut or from charge that passes between its sides, and it wasn't relaxed. Another termination of this face needn't have one. Such a field tilts a slab's levels, and makes its energy depend on its thickness. So its figures are unreliable, and none is given as a value.", "The remaining notes are on the crystal's structure and ground state.", "Another structure of this formula, one from the Materials Project in space group P-1, lies 36 meV per atom below the crystal."], "on_the_method": {"known_error": "None applies, since it gives no value."}}, "run_times": {"this_property": ["The learned potential PET-OMat, first guess at the structure, which DFT may not use (27 atoms): 10 s on 4 vCPUs (AMD EPYC).", "The learned potential PET-OMat, screening and relaxations of candidate slabs, 4 runs (at most 128 atoms): from 4.5 min (1 face) to 13 min (12 faces) on 16 vCPUs, summing to 28 min.", "r²SCAN single point, 18 runs: from 11 s (54 atoms, 18 k-points) to 11 min (162 atoms, 6 k-points, cell with vacuum) on 16 vCPUs, summing to 75 min.", "r²SCAN single point, 3 runs: from 17 s (27 atoms, 36 k-points) to 56 s (27 atoms, 45 k-points) on 4 vCPUs, summing to 1.8 min.", "r²SCAN single point, 4 runs (cell with vacuum): from 10 min (135 atoms, 40 k-points) to 28 min (162 atoms, 40 k-points) on 32 vCPUs (AMD EPYC), summing to 76 min.", "r²SCAN relaxation in a fixed cell, 4 runs (cell with vacuum): from 94 s (54 atoms, 6 k-points, 5 steps) to 1.8 h (162 atoms, 4 k-points, 38 steps) on 16 vCPUs, summing to 2.2 h.", "r²SCAN single point with band energies, 2 runs (bands at 14 k-points, cell with vacuum): 2.4 min (81 atoms, 9 k-points) and 44 min (162 atoms, 6 k-points) on 16 vCPUs (AMD EPYC).", "r²SCAN single point with band energies, 2 runs (27 atoms, bands at 1 k-point): 14 s (16 k-points) and 17 s (25 k-points) on 4 vCPUs (Intel Xeon).", "HSE06 single point, 2 runs: 40 s (27 atoms, 16 k-points) and 32 min (54 atoms, 4 k-points, cell with vacuum) on 16 vCPUs.", "Together these used 124 vCPU-hours.", "These runs were for 6 cuts of its faces together."]}}